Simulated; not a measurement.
{"formula": "Ca5MgIn4", "space_group": "P4/mmm", "property": "surface energy and work function", "of": {"face": "(0 0 1)", "terminations": ["Ca, with In at 1.85 Å, Ca at 3.81 Å, In at 5.74 Å, Ca at 7.63 Å and In at 9.51 Å beneath it as cut", "Mg, with Ca at 2.06 Å beneath it as cut"]}, "method": {"name": "r²SCAN on a slab", "program": "dft", "known_error": "In our r²SCAN tests, work functions were 0.2 eV too low on average and up to 0.7 (37 faces of 16 crystals), and five elements' mean surface energies within 21% of measurement; compounds' are untested."}, "notes": ["The surface stress is rough: in our test on one face of a metal, it went from 0.8 to 1.9 N/m with the mesh and the thickness.", "The cut breaks 26.9 Ca–Mg (3.42 Å) bonds per nm², for the two new faces together.", "The slab's two sides differ, so its energy and stress are their means, and any pair of numbers is in the order of the terminations.", "The slab is bare and stoichiometric. A learned potential (PET-OMat) chose its cut and starting positions, from which r²SCAN relaxed it, with its middle held. A reconstruction may have been missed, and no other thickness was tried."], "structure": {"cell": {"a": 3.855, "c": 19.383}, "sites": [["Ca", "1a", 0, 0, 0], ["Ca", "2g", 0, 0, 0.1967], ["Ca", "2g", 0, 0, 0.3935], ["Mg", "1d", 0.5, 0.5, 0.5], ["In", "2h", 0.5, 0.5, 0.0971], ["In", "2h", 0.5, 0.5, 0.298]], "relaxed_in": "r²SCAN", "starting_structure": "a calculated one from the Alexandria database", "slab": {"atoms": 10, "thickness_A": 19.4, "surface_cell": {"a": 3.85, "b": 3.85, "gamma": 90.0}}}, "values": {"mean_surface_energy_J_per_m2": 0.68, "work_function_eV": [2.81, 3.36], "mean_tensile_surface_stress_averaged_over_directions_N_per_m": 0.8, "outer_atoms_move_out_from_slab_middle_A": [{"Ca": -0.09}, {"Mg": 0.1}]}, "ground_state": {"method": "r²SCAN", "program": "dft", "energy_above_hull_meV_per_atom": 17, "magnetic_order": "none"}, "run_times": {"this_property": ["The learned potential PET-OMat, first guess at the structure, which DFT may not use (10 atoms): 10 s on 4 vCPUs (AMD EPYC).", "The learned potential PET-OMat, screening and relaxations of candidate slabs, 3 runs (at most 112 atoms): from 25 s (1 face) to 4.6 min (15 faces) on 16 vCPUs (AMD EPYC), summing to 6.1 min.", "r²SCAN relaxation in a fixed cell, 4 runs (cell with vacuum): from 22 s (10 atoms, 100 k-points, 3 steps) to 51 s (30 atoms, 20 k-points, 4 steps) on 16 vCPUs, summing to 2.2 min.", "r²SCAN single point, 6 runs: from 11 s (10 atoms, 765 k-points) to 70 s (30 atoms, 45 k-points, cell with vacuum) on 16 vCPUs, summing to 3.0 min.", "r²SCAN single point (10 atoms, 225 k-points, cell with vacuum): 56 s on 4 vCPUs (Intel Xeon).", "Together these used 3.1 vCPU-hours.", "These runs were for 4 cuts of its faces together."]}}